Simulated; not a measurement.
{"formula": "NaLuGeO4", "space_group": "Pnma", "property": "Bader charges", "method": {"name": "r²SCAN, with Bader's analysis of the density", "program": "our DFT code", "known_error": "In our tests on over 100 crystals, our DFT code's and VASP's mean charges of an element differed by 0.01 e in the median, and by about 0.3 e at most, in perchlorates, where our DFT code's match a calculation with all the electrons."}, "notes": ["A Bader charge is not an oxidation state: in a salt it's usually smaller, and in an alloy it also counts how the atoms share the space.", "Our own script averages the atoms' charges, and gives any maximum of the density on a bond between two like atoms of a non-metal or metalloid to those atoms.", "The remaining notes are on the crystal's structure and ground state.", "The gap in r²SCAN is typically 20 to 30% too narrow, by our tests."], "structure": {"cell": {"a": 11.248, "b": 6.337, "c": 5.233}, "sites": [["Na", "4a", 0, 0, 0], ["Lu", "4c", 0.2233, 0.25, 0.4957], ["Ge", "4c", 0.4023, 0.25, 0.0531], ["O", "4c", 0.047, 0.25, 0.3278], ["O", "4c", 0.3891, 0.25, 0.7245], ["O", "8d", 0.1753, 0.5401, 0.7092]], "relaxed_in": "r²SCAN", "starting_structure": "a calculated one from the Materials Project"}, "values": {"mean_charges_e": {"Na": 0.88, "Lu": 2.26, "Ge": 2.41, "O": -1.39}, "mean_basin_volumes_Å3": {"Na": 8.2, "Lu": 12.3, "Ge": 7.9, "O": 16.2}}, "ground_state": {"method": "r²SCAN", "program": "our DFT code", "energy_above_hull_meV_per_atom": 0, "magnetic_order": "none"}, "run_times": {"this_property": ["Our DFT code, r²SCAN single point with Bader charges (28 atoms, 108 k-points): 22 s on 16 vCPUs (AMD EPYC)."]}}